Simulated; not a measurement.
{"material": "Mo₀.₅W₀.₅Te₂ on BiOI", "family": "stacked monolayers of unlike semiconductors", "design": {"first": "BiOI", "second": "Mo0.5W0.5Te2"}, "what": "The band offsets of one monolayer on another. The barrier for an electron is the second sheet's conduction edge less the first's, and for a hole the first's valence edge less the second's. Where a sheet's two faces are of different elements, the one named last faces the other sheet. A polar sheet's free structure may be given either way up. No sheet's stability was tested. Structures are Cartesian, in Å.", "method": "The programs are VASP 6.6.1 (our patched build r9) and our DFT code, both without spin polarisation. Each free sheet is relaxed in r²SCAN+rVV10 in VASP, within its structure type, after a rough relaxation in PBEsol. Its band edges against the vacuum are from HSE06 in VASP, plus a shift by spin–orbit coupling. Its r²SCAN edges, which are given for comparison, are also VASP's, without the coupling. For BiOI, the spin–orbit shift is the difference between HSE06's bands with and without the coupling, in our DFT code. That sheet's bands are then interpolated onto a finer k-mesh, with the help of r²SCAN's bands with the coupling, also from our DFT code. For Mo₀.₅W₀.₅Te₂, the spin–orbit shift is from r²SCAN in VASP. A slightly strained common cell gives the spacing, the binding and the dipole that joining makes, which is added to the offsets. The stack is relaxed in r²SCAN+rVV10 in VASP, with no dipole correction, and then in our DFT code, with a dipole correction, to forces of 0.03 eV/Å. Its binding and dipole are from single points in r²SCAN+rVV10 in our DFT code, with a dipole correction and without spin–orbit coupling. The common cell stands for a twisted or incommensurate stack, on which the spacing and binding depend. The sheets' mixing of states and screening of each other are left out, as are excitons, and an alloy is one ordered cell. The check against measurements used only VASP, with spin–orbit shifts from r²SCAN, so the steps in our DFT code are untested against measurement.", "check_against_measurements": {"summary": "No barrier for electrons was scored against a measurement in this family. Five between dichalcogenides of Mo, W or Pt were missed by 0.07 eV on average (Baranowski 2017, Li 2021, Catanzaro 2023, Zhao 2024, Zhang 2025). The one that was found for another sheet, from MoS₂ into BN, is converted from two measurements for holes that disagree (Xing 2020, Huberich 2026), and the calculation is 1.3 eV under their mean. The barrier for holes failed its check, mostly through doubtful measurements that it missed by up to 2.8 eV, as from WSe₂ into SnS₂ (Zribi 2019). It was 0.4 to 0.5 eV too small into BN from three dichalcogenides (Ulstrup 2019, Sushko 2020, Magorrian 2022), and 0.4 too large from MoSe₂ into PbI₂ (Xiao 2020). From WS₂ into GaS it is 0.97 eV, against 0.58 for stoichiometric GaS and 0.92 for a sulphur-poor film (Lu 2021). The least change below is a guess from those misses. No binding energy was checked.", "properties": {"barrier for electrons": {"bar": "unchecked", "least_change_taken_as_resolved": "0.6 eV"}}, "failed": {"barrier for holes": "an error in a change of 1.12 eV, against a bar of 0.35 and 1.07 for predicting no change, mostly through three doubtful measurements among nine"}}, "warnings": ["The telluride alloy is in its prismatic form. Grown crystals with over about 8% of W are distorted semimetals instead (Rhodes et al., arXiv:1610.02480)."], "caution": "Some of these results are doubtful; see the notes after them.", "first": {"name": "BiOI", "formula": "BiOI", "structure_type": "square, like PbFCl", "edges_against_the_facing_vacuum_eV": {"r2SCAN": {"valence": -6.579, "conduction": -4.633}, "HSE06": {"valence": -6.897, "conduction": -4.55}, "HSE06_with_spin_orbit_shift": {"valence": -6.766, "conduction": -4.828}}, "edges_in_this_cell's_zone": ["0.72 Å⁻¹ from Γ", "Γ"], "gap_eV": 1.938, "least_direct_gap_eV": 2.121, "vacuum_rise_from_far_to_facing_side_eV": 0.0, "before_relaxing": {"symbols": ["I", "Bi", "O", "O", "Bi", "I"], "cell": [[3.876, 0.0, 0.0], [0.0, 3.876, 0.0], [0.0, 0.0, 19.9368]], "positions": [[0.0, 1.938, 7.0], [1.938, 0.0, 8.76], [0.0, 0.0, 9.9684], [1.938, 1.938, 9.9684], [0.0, 1.938, 11.1768], [1.938, 0.0, 12.9368]]}, "relaxed": {"symbols": ["I", "Bi", "O", "O", "Bi", "I"], "cell": [[3.985618, 0.0, 0.0], [0.0, 3.985618, 0.0], [0.0, 0.0, 20.15676]], "positions": [[0.0, 1.992809, 7.0], [1.992809, 0.0, 8.855105], [0.0, 0.0, 10.07838], [1.992809, 1.992809, 10.07838], [0.0, 1.992809, 11.301655], [1.992809, 0.0, 13.15676]]}}, "second": {"name": "Mo0.5W0.5Te2", "formula": "MoWTe4", "structure_type": "trigonal prisms, with the metals ordered in a 2×2 cell", "edges_against_the_facing_vacuum_eV": {"r2SCAN": {"valence": -4.936, "conduction": -3.776}, "HSE06": {"valence": -5.115, "conduction": -3.632}, "HSE06_with_spin_orbit_shift": {"valence": -4.917, "conduction": -3.631}}, "edges_in_this_cell's_zone": ["K", "K"], "gap_eV": 1.286, "least_direct_gap_eV": 1.286, "vacuum_rise_from_far_to_facing_side_eV": 0.0, "before_relaxing": {"symbols": ["Te", "Mo", "Te", "Te", "Mo", "Te", "Te", "W", "Te", "Te", "W", "Te"], "cell": [[7.1788, 0.0, 0.0], [-3.5894, 6.217023, 0.0], [0.0, 0.0, 17.58497]], "positions": [[0.0, 2.072341, 7.0], [0.0, 0.0, 8.792485], [0.0, 2.072341, 10.58497], [-1.7947, 5.180853, 7.0], [-1.7947, 3.108512, 8.792485], [-1.7947, 5.180853, 10.58497], [3.5894, 2.072341, 7.0], [3.5894, 0.0, 8.792485], [3.5894, 2.072341, 10.58497], [1.7947, 5.180853, 7.0], [1.7947, 3.108512, 8.792485], [1.7947, 5.180853, 10.58497]]}, "relaxed": {"symbols": ["Te", "Mo", "Te", "Te", "Mo", "Te", "Te", "W", "Te", "Te", "W", "Te"], "cell": [[7.086138, -5.8e-05, 0.0], [-3.543119, 6.136863, 0.0], [0.0, 0.0, 17.595592]], "positions": [[-0.000896, 2.045103, 7.0], [0.002971, 0.001715, 8.797796], [-0.000896, 2.045103, 10.595592], [-1.772456, 5.113535, 7.0], [-1.768588, 3.070147, 8.797796], [-1.772456, 5.113535, 10.595592], [3.544124, 2.046201, 7.002349], [-0.003405, 6.134897, 8.797796], [3.544124, 2.046201, 10.593243], [1.772564, 5.114632, 7.002349], [1.768154, 3.066465, 8.797796], [1.772564, 5.114632, 10.593243]]}}, "alignment": "type II, with electrons in BiOI and holes in Mo₀.₅W₀.₅Te₂, 0.06 eV apart", "barriers_from_first_into_second_eV": {"electron": 1.224, "hole": -1.877}, "stack": {"principal_strains": [[0.0312, -0.0163], [0.0172, -0.0286]], "spacing_A": 3.802, "rigid_binding_meV_per_A2": 13.91, "rise_of_second_sheet_by_the_dipole_eV": 0.027, "before_relaxing": {"symbols": ["I", "Bi", "O", "O", "Bi", "I", "I", "Bi", "O", "O", "Bi", "I", "I", "Bi", "O", "O", "Bi", "I", "I", "Bi", "O", "O", "Bi", "I", "I", "Bi", "O", "O", "Bi", "I", "I", "Bi", "O", "O", "Bi", "I", "I", "Bi", "O", "O", "Bi", "I", "I", "Bi", "O", "O", "Bi", "I", "I", "Bi", "O", "O", "Bi", "I", "I", "Bi", "O", "O", "Bi", "I", "I", "Bi", "O", "O", "Bi", "I", "I", "Bi", "O", "O", "Bi", "I", "I", "Bi", "O", "O", "Bi", "I", "I", "Bi", "O", "O", "Bi", "I", "I", "Bi", "O", "O", "Bi", "I", "I", "Bi", "O", "O", "Bi", "I", "Te", "Mo", "Te", "Te", "Mo", "Te", "Te", "W", "Te", "Te", "W", "Te", "Te", "Mo", "Te", "Te", "Mo", "Te", "Te", "W", "Te", "Te", "W", "Te", "Te", "Mo", "Te", "Te", "Mo", "Te", "Te", "W", "Te", "Te", "W", "Te", "Te", "Mo", "Te", "Te", "Mo", "Te", "Te", "W", "Te", "Te", "W", "Te", "Te", "Mo", "Te", "Te", "Mo", "Te", "Te", "W", "Te", "Te", "W", "Te", "Te", "Mo", "Te", "Te", "Mo", "Te", "Te", "W", "Te", "Te", "W", "Te"], "cell": [[14.271757, 0.0, 0.0], [2.872283, 18.065072, 0.0], [0.0, 0.0, 27.379352]], "positions": [[12.224114, 3.951734, 7.0], [11.780924, 6.774402, 8.855105], [13.385376, 5.645335, 10.07838], [10.619662, 5.080801, 10.07838], [12.224114, 3.951734, 11.301655], [11.780924, 6.774402, 13.15676], [9.901592, 0.564533, 7.0], [9.458401, 3.387201, 8.855105], [11.062853, 2.258134, 10.07838], [8.29714, 1.6936, 10.07838], [9.901592, 0.564533, 11.301655], [9.458401, 3.387201, 13.15676], [13.660256, 12.98427, 7.0], [13.217065, 15.806938, 8.855105], [14.821517, 14.677871, 10.07838], [12.055804, 14.113337, 10.07838], [13.660256, 12.98427, 11.301655], [13.217065, 15.806938, 13.15676], [11.337733, 9.597069, 7.0], [10.894543, 12.419737, 8.855105], [12.498995, 11.29067, 10.07838], [9.733281, 10.726136, 10.07838], [11.337733, 9.597069, 11.301655], [10.894543, 12.419737, 13.15676], [9.015211, 6.209868, 7.0], [8.57202, 9.032536, 8.855105], [10.176472, 7.903469, 10.07838], [7.410759, 7.338935, 10.07838], [9.015211, 6.209868, 11.301655], [8.57202, 9.032536, 13.15676], [6.692688, 2.822667, 7.0], [6.249497, 5.645335, 8.855105], [7.853949, 4.516268, 10.07838], [5.088236, 3.951734, 10.07838], [6.692688, 2.822667, 11.301655], [6.249497, 5.645335, 13.15676], [7.242448, 17.500538, 7.0], [3.926975, 2.258134, 8.855105], [5.531426, 1.129067, 10.07838], [2.765713, 0.564533, 10.07838], [7.242448, 17.500538, 11.301655], [3.926975, 2.258134, 13.15676], [10.451352, 15.242404, 7.0], [7.135878, -0.0, 8.855105], [11.612614, 16.936005, 10.07838], [8.8469, 16.371471, 10.07838], [10.451352, 15.242404, 11.301655], [7.135878, -0.0, 13.15676], [8.12883, 11.855203, 7.0], [7.685639, 14.677871, 8.855105], [9.290091, 13.548804, 10.07838], [6.524378, 12.98427, 10.07838], [8.12883, 11.855203, 11.301655], [7.685639, 14.677871, 13.15676], [5.806307, 8.468002, 7.0], [5.363116, 11.29067, 8.855105], [6.967568, 10.161603, 10.07838], [4.201855, 9.597069, 10.07838], [5.806307, 8.468002, 11.301655], [5.363116, 11.29067, 13.15676], [3.483784, 5.080801, 7.0], [3.040594, 7.903469, 8.855105], [4.645045, 6.774402, 10.07838], [1.879332, 6.209868, 10.07838], [3.483784, 5.080801, 11.301655], [3.040594, 7.903469, 13.15676], [1.161261, 1.6936, 7.0], [0.718071, 4.516268, 8.855105], [2.322523, 3.387201, 10.07838], [13.828566, 2.822667, 10.07838], [1.161261, 1.6936, 11.301655], [0.718071, 4.516268, 13.15676], [15.982779, 16.371471, 7.0], [12.667305, 1.129067, 8.855105], [0.0, 0.0, 10.07838], [14.378327, 17.500538, 10.07838], [15.982779, 16.371471, 11.301655], [12.667305, 1.129067, 13.15676], [4.919926, 14.113337, 7.0], [4.476735, 16.936005, 8.855105], [6.081187, 15.806938, 10.07838], [3.315474, 15.242404, 10.07838], [4.919926, 14.113337, 11.301655], [4.476735, 16.936005, 13.15676], [2.597403, 10.726136, 7.0], [2.154213, 13.548804, 8.855105], [3.758664, 12.419737, 10.07838], [15.264708, 11.855203, 10.07838], [2.597403, 10.726136, 11.301655], [2.154213, 13.548804, 13.15676], [14.546637, 7.338935, 7.0], [14.103447, 10.161603, 8.855105], [1.436142, 9.032536, 10.07838], [12.942185, 8.468002, 10.07838], [14.546637, 7.338935, 11.301655], [14.103447, 10.161603, 13.15676], [8.804686, 11.210763, 20.379352], [6.982237, 12.210015, 18.581556], [8.804686, 11.210763, 16.78376], [12.372626, 11.210763, 20.379352], [10.550177, 12.210014, 18.581556], [12.372626, 11.210763, 16.78376], [7.136745, 8.197706, 20.377003], [12.449813, 9.206337, 18.581556], [7.136745, 8.197706, 16.786109], [10.704684, 8.197707, 20.377003], [8.881873, 9.206338, 18.581556], [10.704684, 8.197707, 16.786109], [15.940564, 11.210763, 20.379352], [14.118116, 12.210015, 18.581556], [15.940564, 11.210763, 16.78376], [5.236748, 11.210763, 20.379352], [3.414298, 12.210014, 18.581556], [5.236748, 11.210763, 16.78376], [14.272623, 8.197706, 20.377003], [5.313934, 9.206337, 18.581556], [14.272623, 8.197706, 16.786109], [3.568805, 8.197707, 20.377003], [16.017752, 9.206338, 18.581556], [3.568805, 8.197707, 16.786109], [5.468632, 5.189072, 20.379352], [3.646183, 6.188324, 18.581556], [5.468632, 5.189072, 16.78376], [9.036572, 5.189072, 20.379352], [7.214123, 6.188324, 18.581556], [9.036572, 5.189072, 16.78376], [3.800691, 2.176016, 20.377003], [9.113759, 3.184647, 18.581556], [3.800691, 2.176016, 16.786109], [7.36863, 2.176017, 20.377003], [5.54582, 3.184647, 18.581556], [7.36863, 2.176017, 16.786109], [12.60451, 5.189072, 20.379352], [10.782062, 6.188324, 18.581556], [12.60451, 5.189072, 16.78376], [1.900694, 5.189072, 20.379352], [14.350001, 6.188324, 18.581556], [1.900694, 5.189072, 16.78376], [10.936569, 2.176016, 20.377003], [1.977881, 3.184647, 18.581556], [10.936569, 2.176016, 16.786109], [14.504508, 2.176017, 20.377003], [12.681698, 3.184647, 18.581556], [14.504508, 2.176017, 16.786109], [5.004862, 17.232453, 20.379352], [3.182413, 18.231705, 18.581556], [5.004862, 17.232453, 16.78376], [8.572801, 17.232453, 20.379352], [6.750352, 18.231705, 18.581556], [8.572801, 17.232453, 16.78376], [3.33692, 14.219397, 20.377003], [8.649988, 15.228028, 18.581556], [3.33692, 14.219397, 16.786109], [6.904859, 14.219398, 20.377003], [5.082049, 15.228028, 18.581556], [6.904859, 14.219398, 16.786109], [12.14074, 17.232453, 20.379352], [10.318291, 18.231705, 18.581556], [12.14074, 17.232453, 16.78376], [15.70868, 17.232453, 20.379352], [13.88623, 18.231705, 18.581556], [15.70868, 17.232453, 16.78376], [10.472799, 14.219397, 20.377003], [15.785867, 15.228028, 18.581556], [10.472799, 14.219397, 16.786109], [14.040738, 14.219398, 20.377003], [12.217927, 15.228028, 18.581556], [14.040738, 14.219398, 16.786109]]}, "relaxed": {"symbols": ["I", "Bi", "O", "O", "Bi", "I", "I", "Bi", "O", "O", "Bi", "I", "I", "Bi", "O", "O", "Bi", "I", "I", "Bi", "O", "O", "Bi", "I", "I", "Bi", "O", "O", "Bi", "I", "I", "Bi", "O", "O", "Bi", "I", "I", "Bi", "O", "O", "Bi", "I", "I", "Bi", "O", "O", "Bi", "I", "I", "Bi", "O", "O", "Bi", "I", "I", "Bi", "O", "O", "Bi", "I", "I", "Bi", "O", "O", "Bi", "I", "I", "Bi", "O", "O", "Bi", "I", "I", "Bi", "O", "O", "Bi", "I", "I", "Bi", "O", "O", "Bi", "I", "I", "Bi", "O", "O", "Bi", "I", "I", "Bi", "O", "O", "Bi", "I", "Te", "Mo", "Te", "Te", "Mo", "Te", "Te", "W", "Te", "Te", "W", "Te", "Te", "Mo", "Te", "Te", "Mo", "Te", "Te", "W", "Te", "Te", "W", "Te", "Te", "Mo", "Te", "Te", "Mo", "Te", "Te", "W", "Te", "Te", "W", "Te", "Te", "Mo", "Te", "Te", "Mo", "Te", "Te", "W", "Te", "Te", "W", "Te", "Te", "Mo", "Te", "Te", "Mo", "Te", "Te", "W", "Te", "Te", "W", "Te", "Te", "Mo", "Te", "Te", "Mo", "Te", "Te", "W", "Te", "Te", "W", "Te"], "cell": [[14.271757, 0.0, 0.0], [2.872283, 18.065072, 0.0], [0.0, 0.0, 27.598709]], "positions": [[12.247911, 3.961898, 7.047873], [11.805327, 6.78533, 8.890806], [13.409534, 5.653428, 10.125258], [10.645482, 5.090672, 10.072611], [12.252709, 3.962915, 11.311174], [11.804621, 6.784711, 13.154133], [9.928458, 0.574711, 7.047261], [9.489929, 3.400156, 8.889068], [11.088126, 2.26786, 10.127607], [8.324654, 1.70408, 10.071735], [9.925698, 0.576066, 11.313537], [9.480982, 3.393424, 13.157608], [13.683966, 12.994388, 7.047884], [13.241532, 15.818117, 8.890898], [14.845598, 14.685877, 10.125299], [12.08166, 14.12322, 10.072823], [13.688733, 12.99567, 11.311143], [13.241166, 15.816904, 13.155197], [11.36467, 9.607337, 7.047241], [10.925976, 12.432683, 8.889112], [12.52432, 11.300366, 10.12763], [9.760724, 10.736677, 10.071602], [11.361964, 9.608499, 11.313347], [10.916868, 12.425802, 13.156994], [9.043183, 6.22126, 7.047859], [8.603011, 9.04235, 8.884841], [10.203018, 7.916674, 10.12674], [7.440317, 7.352479, 10.068229], [9.039751, 6.220066, 11.309238], [8.605738, 9.050706, 13.156929], [6.720212, 2.834394, 7.047676], [6.276818, 5.651271, 8.883176], [7.883177, 4.528624, 10.123555], [5.117069, 3.965514, 10.06496], [6.723059, 2.831102, 11.302465], [6.295691, 5.674871, 13.136474], [7.268416, 17.512605, 7.047278], [3.953889, 2.268184, 8.883723], [5.562087, 1.139421, 10.120123], [2.790796, 0.574485, 10.064186], [7.273223, 17.50901, 11.296907], [3.960436, 2.276114, 13.11358], [10.47929, 15.253814, 7.048033], [10.039105, 18.074869, 8.885066], [11.639218, 16.949095, 10.126967], [8.876378, 16.385043, 10.068535], [10.475927, 15.25261, 11.309326], [7.169839, 0.017977, 13.156835], [8.156458, 11.867094, 7.047552], [7.712933, 14.683868, 8.883222], [9.319222, 13.561272, 10.123639], [6.553239, 12.998109, 10.064788], [8.159159, 11.863621, 11.30242], [7.731436, 14.707477, 13.136806], [5.832177, 8.479944, 7.047152], [5.390009, 11.300843, 8.883597], [6.998278, 10.171961, 10.119884], [4.226901, 9.60696, 10.063973], [5.837162, 8.476505, 11.296666], [5.396411, 11.30832, 13.113189], [3.509835, 5.090732, 7.046917], [3.067815, 7.918406, 8.882999], [4.672756, 6.785004, 10.118187], [1.902242, 6.217756, 10.066553], [3.507977, 5.092358, 11.295522], [3.054041, 7.900589, 13.120134], [1.185915, 1.702961, 7.048091], [15.012662, 4.530156, 8.883451], [2.345686, 3.399332, 10.11889], [13.852431, 2.832577, 10.070245], [1.183176, 1.707135, 11.298315], [15.000967, 4.514834, 13.145857], [16.006477, 16.380739, 7.048282], [12.68683, 1.138377, 8.887468], [14.294069, 0.010114, 10.121645], [14.4035, 17.511721, 10.072468], [16.009492, 16.384049, 11.305016], [12.690807, 1.139477, 13.156745], [4.945947, 14.123306, 7.04692], [4.503923, 16.951093, 8.883123], [6.108906, 15.817688, 10.118331], [3.338352, 15.250301, 10.066444], [4.944154, 14.124972, 11.295485], [4.489604, 16.932809, 13.120535], [2.62202, 10.7355, 7.047993], [16.448817, 13.562671, 8.883431], [3.781816, 12.431768, 10.118686], [15.28852, 11.865012, 10.070273], [2.619341, 10.73951, 11.298214], [16.437519, 13.547528, 13.145045], [14.57035, 7.348169, 7.048205], [14.123021, 10.17113, 8.887343], [15.730165, 9.04259, 10.121592], [12.967425, 8.479286, 10.072403], [14.573269, 7.351721, 11.304851], [14.127009, 10.171567, 13.157704], [8.784481, 11.196681, 20.541396], [6.962454, 12.188605, 18.769593], [8.745149, 11.208401, 16.925232], [12.328607, 11.198782, 20.519671], [10.523413, 12.190026, 18.717153], [12.336375, 11.202157, 16.917567], [7.117333, 8.182284, 20.556641], [12.430537, 9.182139, 18.71795], [7.07343, 8.186554, 16.946], [10.666982, 8.182619, 20.515495], [8.854526, 9.186934, 18.728267], [10.657034, 8.194091, 16.918375], [15.883089, 11.202565, 20.555973], [14.097212, 12.18576, 18.727553], [15.920387, 11.198259, 16.940043], [5.198512, 11.206692, 20.577798], [3.38473, 12.191156, 18.771567], [5.192485, 11.195973, 16.990038], [14.217141, 8.184778, 20.537507], [5.297884, 9.18107, 18.78429], [14.247525, 8.179106, 16.929151], [3.518188, 8.19251, 20.575108], [1.719652, 9.186583, 18.754332], [3.540742, 8.183571, 16.988354], [5.442564, 5.180923, 20.571281], [3.62091, 6.165474, 18.784495], [5.409093, 5.174655, 16.970789], [9.008292, 5.175756, 20.526147], [7.188491, 6.169494, 18.747172], [8.982157, 5.189446, 16.916916], [3.760962, 2.170256, 20.575316], [9.088458, 3.164095, 18.717018], [3.755383, 2.158226, 16.992389], [7.347563, 2.159089, 20.539193], [5.528361, 3.161904, 18.769323], [7.308516, 2.171283, 16.927698], [12.554316, 5.177587, 20.526636], [10.757574, 6.166637, 18.713897], [12.57598, 5.173356, 16.921245], [1.844106, 5.183676, 20.570852], [14.327321, 6.166016, 18.73961], [1.881583, 5.179572, 16.963014], [10.891586, 2.161503, 20.517111], [1.949243, 3.165074, 18.771327], [10.899059, 2.165384, 16.920302], [14.446594, 2.164829, 20.554243], [12.663549, 3.158693, 18.727477], [14.483326, 2.160987, 16.94217], [4.955024, 17.22907, 20.578218], [0.28279, 0.147807, 18.75461], [4.97788, 17.221404, 16.985789], [8.554153, 17.219655, 20.558568], [3.858843, 0.142291, 18.784851], [8.509422, 17.223903, 16.943941], [3.280266, 14.211588, 20.568155], [8.626098, 15.208221, 18.74696], [3.31713, 14.207171, 16.965222], [6.877769, 14.209326, 20.569255], [5.05932, 15.20468, 18.783904], [6.845373, 14.202347, 16.972721], [12.103738, 17.219869, 20.51867], [7.417429, 0.147891, 18.728415], [12.093994, 17.230907, 16.915457], [15.653795, 17.221983, 20.539258], [10.991538, 0.143184, 18.7183], [15.684561, 17.215826, 16.92712], [10.443929, 14.203538, 20.523281], [15.765264, 15.204245, 18.739321], [10.417758, 14.217806, 16.919581], [13.989889, 14.205756, 20.524511], [12.195965, 15.206076, 18.713594], [14.011132, 14.202106, 16.923388]]}}, "notes_on_the_results": {"warnings": ["Whatever its alignment is said to be, the junction has next to no gap, by HSE06's or r²SCAN's edges or at the k-points of the strained stack. Electrons can then cross between the sheets, which the stack's coarse k-mesh counts badly, so the dipole, the barriers and the type of alignment are unreliable."]}, "run_times": ["HSE06 bands of a free sheet in our DFT code, on 12×12 k-points (6 atoms): 47 s on 16 vCPUs (AMD EPYC).", "HSE06 bands of a free sheet with spin–orbit coupling in our DFT code, on 12×12 k-points (6 atoms): 1,069 s on 16 vCPUs (AMD EPYC).", "r²SCAN bands of a free sheet with spin–orbit coupling in our DFT code, on 24×24 k-points (6 atoms): 34 s on 16 vCPUs (AMD EPYC).", "relaxation in r²SCAN+rVV10, in our DFT code (168 atoms): 191 s on 32 vCPUs (AMD EPYC).", "single point in r²SCAN+rVV10, in our DFT code, 2 runs (96 to 168 atoms): 114 to 118 s each on 32 vCPUs (AMD EPYC, Intel Xeon).", "single point in r²SCAN+rVV10, in our DFT code (72 atoms): 141 s on 16 vCPUs (Intel Xeon)."]}